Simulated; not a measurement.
{"formula": "LiTaS3", "space_group": "C2/m", "property": "spin–orbit splittings at the band edges", "method": {"name": "r²SCAN with spin–orbit coupling", "program": "dft", "known_error": "In our tests on 11 semiconductors with no atom heavier than tellurium, r²SCAN's split-off energies were typically 5% under the measured ones (in Carrier and Wei, arXiv:cond-mat/0403409), while its gaps are usually too narrow, and its spin splittings have had only one test against measurement (Sakano et al., arXiv:1205.3005)."}, "notes": ["The bands, and so the gap, were made self-consistent with spin–orbit coupling, with no atom moved.", "The crystal has an inversion, which with time reversal keeps every level twofold, so no band's spins are split.", "Coordinates of k are in the reciprocal axes of the conventional cell.", "The remaining notes are on the crystal's structure and ground state.", "The gap in r²SCAN is typically 20 to 30% too narrow, by our tests."], "caution": "The crystal's structure or ground state is in some doubt; see the notes after the results.", "values": {"r²SCAN_gap_without_the_coupling_eV": 1.31, "r²SCAN_gap_with_the_coupling_eV": 1.27, "valence_top_at": "Γ", "conduction_bottom_at": "zone-boundary point k = (0, 1, 0)", "valence_spin_splitting_meV": 0, "valence_spin_splitting_coefficient_α_eV_Å": 0, "conduction_spin_splitting_meV": 0, "conduction_spin_splitting_coefficient_α_eV_Å": 0}, "structure": {"cell": {"a": 6.156, "b": 10.846, "c": 6.317, "beta": 108.08}, "sites": [["Li", "4g", 0, 0.1575, 0], ["Ta", "4h", 0, 0.335, 0.5], ["S", "4i", 0.2826, 0, 0.2663], ["S", "8j", 0.2468, 0.3183, 0.2644]], "relaxed_in": "r²SCAN", "starting_structure": "a calculated one from the Alexandria database"}, "ground_state": {"method": "r²SCAN", "program": "dft", "energy_above_hull_meV_per_atom": 24, "magnetic_order": "none"}, "notes_on_the_results": {"notes": ["Without the coupling, the valence edge at Γ has three levels within 157 meV. With it, the second pair of levels there lies 84 meV lower than the first, and the third 259 meV lower. The closest fit to one threefold level has a split-off energy of 178 meV. That doesn't count as a value, since without the coupling another level lies 673 meV lower, and the coupling here may be strong enough to mingle the two.", "Without the coupling, the conduction edge isn't a threefold level that lies clear of the other bands, so it gets no split-off energy.", "The remaining notes are on the crystal's structure and ground state.", "Another structure of this formula, one from our own calculations in space group C2/m too but with its atoms arranged differently, lies 24 meV per atom below the crystal."]}, "run_times": {"this_property": ["r²SCAN+SOC single point with band energies (10 atoms, 60 k-points, with a search for the band edges over many further k-points): 6 s on 16 vCPUs (AMD EPYC)."]}}